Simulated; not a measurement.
{"formula": "CsSrRhF6", "space_group": "Imma", "property": "effective masses", "method": {"name": "r²SCAN without spin–orbit coupling or phonons, as the bare bands' conductivity masses, averaged over each edge's carriers at 300 K", "program": "The DFT code and BoltzTraP2 26.3.1"}, "notes": ["A carrier's mass is the harmonic mean over directions.", "The distance to the next band is the least at one k-point, among the states within 0.1 eV of the edge.", "A density-of-states mass gives the effective density of states at 300 K, and can lie under the conductivity mass where a band isn't parabolic.", "Values are capped at 50 mₑ. A heavier mass is only rough, and the interpolation's noise can make it far too light.", "Coordinates of k are in the reciprocal axes of the conventional cell.", "The remaining notes are on the crystal's structure and ground state.", "In our tests on compounds of Rh, Ir, Pd, Pt or Au with oxygen or a halogen, the gap in r²SCAN was typically 30 to 50% narrower than HSE06's, which may itself be too wide."], "caution": "Some of these results are doubtful; see the notes after them.", "values": {"electron_mass_mₑ": 2.1, "electron_masses_by_direction_mₑ": {"along a": 0.84, "along c": 6.7, "along b": 10}, "electron_density_of_states_mass_mₑ": 3.1, "effective_density_of_conduction_states_at_300_K_per_cm3": 1.4e+20, "conduction_bottom_at": "Γ", "distance_to_the_next_conduction_band_eV": 1.21, "hole_mass_mₑ": "over 50", "hole_masses_by_direction_mₑ": {"along b": "over 50", "along c": "over 50", "along a": "over 50"}, "hole_density_of_states_mass_mₑ": 36, "effective_density_of_valence_states_at_300_K_per_cm3": 5.5e+21, "valence_top_at": "zone-boundary point k = (0.5, 0, 0.5)", "distance_to_the_next_valence_band_eV": 0.0}, "structure": {"cell": {"a": 7.442, "b": 8.207, "c": 10.469}, "sites": [["Cs", "4e", 0, 0.25, 0.6013], ["Sr", "4a", 0, 0, 0], ["Rh", "4c", 0.25, 0.25, 0.25], ["F", "4e", 0, 0.25, 0.1815], ["F", "4e", 0, 0.25, 0.8885], ["F", "16j", 0.281, 0.0786, 0.1193]], "relaxed_in": "r²SCAN", "starting_structure": "a calculated one from the Alexandria database"}, "ground_state": {"method": "r²SCAN", "program": "dft", "energy_above_hull_meV_per_atom": 22, "magnetic_order": "none"}, "notes_on_the_results": {"notes": ["The valence band comes within 0.02 eV of its top at Γ too.", "Holes, whose edge lies at the zone-boundary point k = (0.5, 0, 0.5): 100 mₑ along b, 130 along c and 260 along a, with a harmonic mean of 140. Their band comes within 0.02 eV of that edge at Γ, where the gap counts as direct. Their density-of-states mass, with all bands and valleys, is 36.4 mₑ. At the edge's own wavevector, the next band lies 0.04 eV lower. Among the states within 0.1 eV of the edge, that vertical distance falls to zero.", "The gap of these bands, 1.50 eV, is well under HSE06's with spin–orbit coupling, 3.32, but HSE06 can overstate the gaps of such compounds, so either may be the nearer.", "The remaining notes are on the crystal's structure and ground state.", "The crystal's relaxation moved far from the starting structure."], "on_the_method": {"known_error": "We have no test on bands as narrow as its holes', whose masses depend strongly on the functional, and whose real carriers often hop as small polarons."}}, "run_times": {"this_property": ["r²SCAN single point with band energies, 5 runs (18 atoms, 3×3×3 k-mesh): from 7 s (bands at 38 k-points) to 27 s (bands at 320 k-points) on 16 vCPUs (Intel Xeon), summing to 1.7 min.", "BoltzTraP2, band interpolation and Boltzmann transport (18 atoms, 7 bands, 479 irreducible k-points): 6 s on 4 vCPUs (AMD EPYC).", "Together these used 27 vCPU-minutes."]}}